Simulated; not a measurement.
{"formula": "EuYGe2O7", "space_group": "C2", "property": "effective masses", "method": {"name": "r²SCAN without spin–orbit coupling or phonons, as the bare bands' conductivity masses, averaged over each edge's carriers at 300 K", "program": "The DFT code and BoltzTraP2 26.3.1"}, "notes": ["A carrier's mass is the harmonic mean over directions.", "The distance to the next band is the least at one k-point, among the states within 0.1 eV of the edge.", "A density-of-states mass is that of one band with both spins which would hold as many carriers.", "Spin–orbit coupling on its heavy atoms can change the masses markedly.", "The moments are held in their order, which a real crystal may have lost at 300 K. Another order, even of nearly the same energy, can halve or double a heavy mass.", "Values are capped at 50 mₑ. A heavier mass is only rough, and the interpolation's noise can make it far too light.", "Coordinates of k are in the reciprocal axes of the conventional cell.", "The remaining notes are on the crystal's structure and ground state.", "r²SCAN puts Eu's filled 4f levels too high, which narrows the gap of a compound of divalent Eu or closes it, and its volume can be 5% too small. It also binds trivalent Eu too weakly, by about 0.6 eV for each Eu atom beyond its usual error, in our test against measurement.", "Beside the open 4f shell of trivalent Ce, Eu or Yb, the gap in r²SCAN usually opens at the 4f levels, and was 4 to 8 times too narrow in our tests on five oxides.", "r²SCAN can choose the wrong magnetic order, or give one to a crystal that really has none."], "caution": "Some of these results are doubtful; see the notes after them.", "values": {"electron_mass_mₑ": 16, "electron_masses_by_direction_mₑ": {"at 21° from the normal to the ab plane": 10, "along b": 15, "at 10° from [10−1]": "over 50"}, "electron_density_of_states_mass_mₑ": 9.7, "effective_density_of_conduction_states_at_300_K_per_cm3": 7.6e+20, "conduction_bottom_at": "zone-boundary point k = (0, 0, 0.5)", "distance_to_the_next_conduction_band_of_its_spin_eV": 3.75, "distance_to_the_conduction_bottom_of_the_other_spin_eV": 3.69, "hole_mass_mₑ": 7.3, "hole_masses_by_direction_mₑ": {"along b": 4.5, "along [101]": 7.8, "at 22° from [10−1]": 18}, "hole_density_of_states_mass_mₑ": 6.7, "effective_density_of_valence_states_at_300_K_per_cm3": 4.3e+20, "valence_top_at": "near k = (0.3, 0, −0.21)", "distance_to_the_next_valence_band_of_its_spin_eV": 0.06, "distance_to_the_valence_top_of_the_other_spin_eV": 0.45}, "structure": {"cell": {"a": 7.083, "b": 9.267, "c": 4.928, "beta": 102.06}, "sites": [["Eu", "2a", 0, 0, 0], ["Y", "2a", 0, 0.6114, 0], ["Ge", "4c", 0.2238, 0.2998, 0.4105], ["O", "2b", 0, 0.2655, 0.5], ["O", "4c", 0.1072, 0.8045, 0.276], ["O", "4c", 0.226, 0.4577, 0.2173], ["O", "4c", 0.2508, 0.6469, 0.7878]], "relaxed_in": "r²SCAN", "starting_structure": "a calculated one from the Alexandria database"}, "ground_state": {"method": "r²SCAN", "program": "dft", "energy_above_hull_meV_per_atom": 28, "magnetic_order": "ferromagnetic", "kind_of_order_is_decided_in_this_method": false}, "notes_on_the_results": {"notes": ["Electrons, whose edge lies at the zone-boundary point k = (0, 0, 0.5): 10.2 mₑ at 21° from the normal to the ab plane, 14.6 along b and 59 at 10° from [10−1], with a harmonic mean of 16.3. Their density-of-states mass, that of one band with both spins which would hold as many carriers as all their valleys do, is 9.70 mₑ. At the edge's own wavevector, the next band of its spin lies 5.56 eV higher. Among the states within 0.1 eV of the edge, that vertical distance falls to about 3.75 eV. The other spin's edge lies about 3.69 eV higher.", "HSE06 puts the valence top at Γ, so the holes' masses may differ from these.", "The gap of these bands, 0.63 eV, is well under HSE06's, 3.54, so their edges may be other states than the real ones, or have other shapes.", "The remaining notes are on the crystal's structure and ground state.", "Its Eu has a moment of about 6 μB, which marks it as trivalent, or nearly so. The real trivalent ion has no moment in its ground state, since its orbital moment, which is left out here, cancels its spin. r²SCAN also puts its one empty majority-spin 4f level at or just above the Fermi level, which closes any real gap or makes it far too narrow.", "The magnetic order is undecided, since the lowest states are too close to rank with confidence.", "The gap depends on the order: in r²SCAN and on the same k-points, another state, with opposed spins and no net moment, has a gap that is 0.06 eV wider."], "on_the_method": {"known_error": "We have no test on magnets or on bands as narrow as its electrons' and holes', whose masses depend strongly on the functional, and whose real carriers often hop as small polarons."}}, "run_times": {"this_property": ["r²SCAN single point with band energies, 5 runs (11 atoms, 288 k-points, spin-polarised): from 24 s (bands at 109 k-points) to 1.8 min (bands at 320 k-points) on 16 vCPUs, summing to 4.0 min.", "BoltzTraP2, band interpolation and Boltzmann transport (11 atoms, 5 bands, 367 irreducible k-points): 4 s on 4 vCPUs (AMD EPYC).", "Together these used 63 vCPU-minutes."]}}